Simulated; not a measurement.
{"formula": "Ba12Pt5Ag", "space_group": "C2/m", "property": "orbital make-up of the electronic states", "method": {"name": "r²SCAN+rVV10, with Löwdin's projections of the states", "program": "our DFT code", "known_error": "In our tests on 61 crystals, our DFT code and VASP agreed within 0.05 eV on a centre and 1 point on a share nine times in ten, but another choice of orbitals often changes a share by 10 to 60% of itself, and typically moves a centre by 0.1 eV, or by 0.3 for an early metal's d and 0.7 for a metal's p."}, "notes": ["Our DFT code projects the states on free atoms' orbitals, made orthogonal by Löwdin's method, and our own script averages over energy, so counts and shares are approximate.", "A shell's centre is the mean energy of the middle 80% of its filled states, over all its element's atoms, and its marks are the means around their 10% and 90% points. Its count includes its share of the bonds, so a formally empty shell has one too.", "Energies are from the Fermi level, and states are counted down to −12 eV, or −17 for Ba 5p. A shell may have gaps between its marks, so its centre is a mean and needn't be a level. Weight in a distant band can pull a mark far out, and the centre too.", "Densities of states are of both spins, and are converged to about 5%, except beside narrow peaks and in dips. Those at the Fermi level are averaged over about 0.1 eV, so beside a steep edge they take in its tail.", "The rest of the states lies in shells that aren't named, such as most elements' outer s, or in no orbital, as between the atoms. Most metals' empty p shells aren't projected on, so their neighbours' counts and shares take in part of that weight.", "The empty d shell of Ba is projected on for the shares, and not for the counts.", "The d shell of Ba is wide enough to take in part of the neighbours' states, so its weight at the Fermi level can be too high.", "These states are calculated without spin–orbit coupling, which would split Ba 5p and Pt 5d."], "values": {"filled_shells": {"Ba 5p": {"electrons_per_atom": 6.0, "centre_eV": -14.24, "lower_mark_eV": -14.5, "upper_mark_eV": -14.0}, "Pt 5d": {"electrons_per_atom": 9.5, "centre_eV": -3.04, "lower_mark_eV": -3.3, "upper_mark_eV": -2.8}, "Ag 4d": {"electrons_per_atom": 9.9, "centre_eV": -5.3, "lower_mark_eV": -5.3, "upper_mark_eV": -5.3}}, "states_at_the_fermi_level_per_eV_per_atom": 0.55, "mean_states_per_eV_per_atom_in_ranges_from_the_fermi_level": {"−1.5 to 0 eV": 0.47, "−0.3 to 0 eV": 0.46, "0 to 0.3 eV": 0.69, "0 to 1.5 eV": 1.29}, "shares_at_the_fermi_level_percent": {"Ba 5d": 67, "Pt 5d": 2, "the rest": 31}, "states_at_the_fermi_level_per_eV_per_atom_of_its_element": {"Ba 5d": 0.55, "Pt 5d": 0.036, "Ag 4d": 0.01}}, "structure": {"cell": {"a": 7.928, "b": 13.732, "c": 15.247, "beta": 100}, "sites": [["Ba", "4i", 0.1863, 0, 0.6163], ["Ba", "4i", 0.3712, 0, 0.1128], ["Ba", "8j", 0.1301, 0.1666, 0.8903], ["Ba", "8j", 0.2151, 0.3238, 0.6164], ["Pt", "2a", 0, 0, 0], ["Pt", "4g", 0, 0.3343, 0], ["Pt", "4h", 0, 0.1667, 0.5], ["Ag", "2d", 0, 0.5, 0.5]], "relaxed_in": "r²SCAN+rVV10", "starting_structure": "a calculated one from the Alexandria database"}, "ground_state": {"method": "r²SCAN+rVV10", "program": "our DFT code", "energy_above_hull_meV_per_atom": 14, "magnetic_order": "none"}, "notes_on_the_results": {"notes": ["Within 1.5 eV of the Fermi level the density of states, per eV and atom and averaged over about 0.1 eV, is highest (2.26) at +1.30 eV. Within 1.5 eV of the Fermi level it is lowest (0.084) at the lower end of that range."]}, "run_times": {"this_property": ["Our DFT code, r²SCAN+rVV10 single point with density of states, 2 runs (18 atoms, 108 k-points, 500-point k-mesh for the density of states): 2.5 to 2.7 min each on 16 vCPUs (AMD EPYC).", "Of these, the runs added for the analysis of the shells (methods run: r²SCAN+rVV10) used 40 vCPU-minutes.", "Of these, the runs added for the analysis of the Fermi level (methods run: r²SCAN+rVV10) used 43 vCPU-minutes.", "A calculation may also rest on runs that weren't added for it."]}}